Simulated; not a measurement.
{"formula": "PdP2", "space_group": "C2/c", "property": "lattice thermal conductivity", "of": {"temperature_K": 600}, "method": {"name": "the phonons' Boltzmann equation with three-phonon, four-phonon and isotope scattering, and wave-like tunnelling between branches, on forces from r²SCAN", "program": "The DFT code, phono3py 4.13 and FourPhonon 1.3, with our own scripts for the force constants", "known_error": "In our test of r²SCAN near 300 K on 44 crystals that are bonded in three dimensions, it lay typically 13% above single crystals' measured values and 50% above polycrystals', and one in ten was off by a factor of 2."}, "notes": ["The conductivity is a mean over directions, for the perfect lattice as it is at 0 K, whether or not that survives to this temperature.", "The force constants were fitted to the forces in 244 randomly displaced supercells, with Born charges found by perturbation theory with r²SCAN.", "The strongest bonds set the cubic forces' share, which says little of a loosely held atom.", "The carriers' medians are weighted by the heat that each mode carries, and that of the free path needn't be the product of the other two. These medians follow whichever modes still carry the heat, so more scattering can raise them.", "Branches are counted from the lowest at each wavevector.", "The phonons' mesh has 2,178 wavevectors, and a listed mode's share of the heat is that of all its equivalent wavevectors together. The modes nearest Γ also stand for the longer waves that the mesh misses, so their shares, and those of the lowest frequencies, depend on the mesh.", "The grains' walls are taken to scatter every phonon. The values by axis within one grain have the bulk crystal's tunnelling.", "Wavevectors q are in the reciprocal axes of the conventional cell."], "structure": {"cell": {"a": 6.894, "b": 5.864, "c": 5.887, "beta": 121.67}, "sites": [["Pd", "4c", 0.25, 0.25, 0], ["P", "8f", 0.1862, 0.1241, 0.334]], "relaxed_in": "r²SCAN", "starting_structure": "a calculated one from the Materials Project"}, "values": {"conductivity_W_per_m_K": 18, "conductivity_by_axis_W_per_m_K": {"a": 16, "b": 21, "c": 22}, "principal_conductivities_W_per_m_K": [13, 21, 22], "isotopically_pure_conductivity_W_per_m_K": 19, "conductivity_in_100_nm_grains_W_per_m_K": 9.5, "conductivity_by_axis_within_one_100_nm_grain_W_per_m_K": {"a": 7.5, "b": 11, "c": 11}, "frequency_below_which_heat_is_carried_in_100_nm_grains_cm-1": {"50%": 99, "90%": 194}, "percent_of_heat_by_the_lowest_three_branches_in_100_nm_grains": 66, "lattice_thermal_diffusivity_mm2_per_s": 7.9, "isochoric_heat_capacity_MJ_per_m3_K": 2.35, "heat_carriers": {"median_free_path_nm": 87, "median_speed_km_per_s": 3.1, "median_lifetime_ps": 27, "percent_of_heat_capacity_that_carries_half_the_heat": 1.1}, "frequency_below_which_heat_is_carried_cm-1": {"50%": 66, "90%": 157}, "percent_of_heat_by_frequency_cm-1": {"0 to 20": 6, "20 to 40": 18, "40 to 60": 22, "60 to 80": 14, "80 to 100": 11, "100 to 120": 6, "120 to 140": 8, "140 to 160": 6, "160 to 180": 3, "180 to 200": 2, "over 200": 5}, "percent_of_heat_by_branch": {"1": 35, "2": 24, "3": 21, "4": 7, "5": 5, "6": 2, "7 to 18": 6}, "modes_that_carry_the_most_heat": [{"branch": 1, "at": "q = (0, 1/11, 0)", "equivalent_wavevectors": 2, "frequency_cm-1": 13, "speed_km_per_s": 2.6, "lifetime_ps": 820, "percent_of_heat": 1.9}, {"branch": 3, "at": "q = (1/9, 1/11, 0)", "equivalent_wavevectors": 4, "frequency_cm-1": 46, "speed_km_per_s": 6.3, "lifetime_ps": 65, "percent_of_heat": 1.6}, {"branch": 3, "at": "q = (0, 1/11, 0)", "equivalent_wavevectors": 2, "frequency_cm-1": 39, "speed_km_per_s": 7.4, "lifetime_ps": 84, "percent_of_heat": 1.6}, {"branch": 2, "at": "q = (0, 1/11, 1/11)", "equivalent_wavevectors": 4, "frequency_cm-1": 34, "speed_km_per_s": 4.5, "lifetime_ps": 120, "percent_of_heat": 1.6}, {"branch": 1, "at": "q = (1/9, 0, −1/11)", "equivalent_wavevectors": 2, "frequency_cm-1": 17, "speed_km_per_s": 3.4, "lifetime_ps": 360, "percent_of_heat": 1.6}, {"branch": 3, "at": "q = (0, 0, 1/11)", "equivalent_wavevectors": 2, "frequency_cm-1": 40, "speed_km_per_s": 7.4, "lifetime_ps": 72, "percent_of_heat": 1.5}, {"branch": 2, "at": "q = (1/9, 0, 0)", "equivalent_wavevectors": 2, "frequency_cm-1": 17, "speed_km_per_s": 3.4, "lifetime_ps": 310, "percent_of_heat": 1.4}, {"branch": 2, "at": "q = (1/9, 1/11, −1/11)", "equivalent_wavevectors": 4, "frequency_cm-1": 36, "speed_km_per_s": 4.6, "lifetime_ps": 100, "percent_of_heat": 1.4}], "heat_capacity_weighted_anharmonic_linewidth_percent_of_frequency": 0.86, "cubic_forces_at_classical_thermal_displacements_percent_of_harmonic": 19, "four_phonon_percent_of_heat_carrying_phonons_scattering": 13, "tunnelling_percent_of_conductivity": 0}, "ground_state": {"method": "r²SCAN", "program": "dft", "energy_above_hull_meV_per_atom": 0, "magnetic_order": "none"}, "notes_on_the_results": {"notes": ["The direction of the lowest principal value lies 2° from the normal to b and c.", "The conductivity would be 20% higher without four-phonon scattering, and unchanged in the relaxation-time approximation.", "Our own correction for the longest sound waves, which phono3py's mesh samples poorly, gives 10% of the conductivity.", "By the fitted force constants, the lowest optical mode at Γ is 119 cm⁻¹, with 98% of its kinetic energy on Pd; and the lowest mode of the waves that double the cell, at the zone-boundary point q = (1, 0, 0), is 69 cm⁻¹, with 77% of its kinetic energy on Pd and 23% on P.", "A separate calculation of its harmonic spectrum, by frozen waves, found no imaginary mode at its own wavevectors.", "The remaining notes are on the crystal's structure and ground state.", "At its size, the gap in r²SCAN is typically 20 to 40% too narrow, by our tests, and can be under half the real one."]}, "run_times": {"this_property": ["Drawing of randomly displaced supercells: 1 s on 4 vCPUs (Intel Xeon).", "r²SCAN single point, 246 runs: from 7 s (18 atoms, 18 k-points) to 39 s (30 atoms, 16 k-points) on 4 vCPUs, summing to 70 min.", "r²SCAN single point, 2 runs (30 atoms, 40 k-points): 14 s each on 16 vCPUs (AMD EPYC).", "r²SCAN DFPT permittivity and Born charges with their ground state (6 atoms, 216 k-points, 405-point k-mesh for the density and further k-points of its own for the field's response): 26 s on 16 vCPUs (AMD EPYC).", "phono3py and FourPhonon, phonon Boltzmann transport with three-phonon scattering and randomly sampled four-phonon processes, after a fit of force constants to given forces (6 atoms, 2,178 three-phonon q-points): 7.5 min on 16 vCPUs (AMD EPYC).", "Together these used 6.9 vCPU-hours."]}}